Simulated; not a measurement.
{"formula": "LaAuO2", "space_group": "P6_3/mmc", "property": "relaxed structure and formation energy", "method": {"name": "r²SCAN", "program": "dft", "known_error": "On oxides and halides in our tests, it missed measured formation enthalpies by 0.07 eV per atom and volumes by 1% on average. Its competing phases and elements may have used any of our builds. Put on one zero, their energies agreed within 0.13 meV per atom in nine of ten, but about one magnetic run in fifty ended in another state."}, "notes": ["A learned potential took the relaxation's first steps, and DFT finished it. No distortion of lower symmetry was looked for, except any that an order of spins or orbitals brings, so the crystal may be unstable against one.", "The values with spin–orbit coupling rest on a further run, with no atom moved. All the others leave it out.", "The hull is built from a list of measured and predicted phases of these elements, in the same method. Most of those were relaxed by a learned potential and then loosely by DFT, which in a few left the potential's cell as it was.", "In our tests the cohesive energies of 22 transition metals missed by 0.4 eV per atom on average, and a compound carries its elements' errors in proportion.", "The formation energy is relative to double hcp La, fcc Au and O₂ molecules.", "The relaxed crystal is itself among the listed phases, one from the Materials Project.", "In our tests on compounds of Rh, Ir, Pd, Pt or Au with oxygen or a halogen, the gap in r²SCAN was typically 30 to 50% narrower than HSE06's, which may itself be too wide.", "With spin–orbit coupling a gap in r²SCAN is usually too narrow, so it needn't be nearer the real one than the gap without."], "caution": "Some of these results are doubtful; see the notes after them.", "values": {"formation_energy_eV_per_atom": -2.368, "energy_above_hull_meV_per_atom": 62, "cohesive_energy_eV_per_atom": 5.63, "band_gap_eV": 2.88, "gap_is_direct": false, "least_direct_gap_eV": 2.95, "density_g_per_cm3": 7.88, "volume_Å3_per_atom": 19.39, "magnetic_order": "none", "formation_energy_with_spin_orbit_eV_per_atom": -2.362, "band_gap_with_spin_orbit_eV": 2.6, "least_direct_gap_with_spin_orbit_eV": 2.74, "dimensions_of_bonding": 3, "is_polar": false, "nearest_neighbours_Å": {"Au–O": 2.0, "La–O": 2.44}, "neighbours": {"La": "6 O at 2.44 Å", "Au": "2 O at 2.00 Å (180° apart)", "O": "1 Au at 2.00 Å and 3 La at 2.44 Å"}, "shortest_distances_of_other_pairs_Å": {"La–Au": 3.72, "La–La": 3.88, "Au–Au": 3.88}, "lowest_mixture_of_other_formulas": [{"formula": "La3AuO6", "space_group": "P2/m", "share_of_atoms": 0.833, "formation_energy_eV_per_atom": -2.917, "structure_is_by_analogy": true}, {"formula": "Au", "share_of_atoms": 0.167}], "energy_above_that_mixture_meV_per_atom": 62}, "structure": {"cell": {"a": 3.882, "c": 11.889}, "sites": [["La", "2a", 0, 0, 0], ["Au", "2c", "1/3", "2/3", 0.25], ["O", "4f", "1/3", "2/3", 0.0817]], "relaxed_in": "r²SCAN", "before_relaxation": {"source": "a calculated one from the Materials Project", "space_group": "P6_3/mmc", "cell": {"a": 3.875, "c": 11.896}, "sites": [["La", "2a", 0, 0, 0], ["Au", "2c", "1/3", "2/3", 0.25], ["O", "4f", "1/3", "2/3", 0.0815]]}}, "notes_on_the_results": {"notes": ["Through its 6 O, La shares edges with 6 La. That count leaves out Au.", "Another structure of this formula, one from the Materials Project in space group R-3m, is level with the crystal, and has nearly the same volume.", "No moments survive from a start with parallel spins.", "The band gap is indirect, from Γ to M. The least direct gap lies at M."]}, "run_times": {"relaxation_and_ground_state": ["r²SCAN single point, 3 runs (8 atoms): from 5 s (400 k-points) to 7 s (72 k-points, spin-polarised) on 4 vCPUs (AMD EPYC), summing to 17 s.", "r²SCAN relaxation (8 atoms, 72 k-points, 5 steps): 7 s on 4 vCPUs (AMD EPYC).", "r²SCAN single point with band energies, 2 runs (8 atoms, 72 k-points): 5 s (bands at 63 k-points) and 7 s (bands at 26 k-points) on 4 vCPUs (AMD EPYC).", "r²SCAN+SOC single point with band energies, 2 runs (8 atoms, 50 k-points): 7 s (bands at 8 k-points) and 17 s (with a search for the band edges over many further k-points) on 4 vCPUs.", "Together these used 4.0 vCPU-minutes."]}}